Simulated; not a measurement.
{"formula": "Y3Mg3RhCuAu", "space_group": "P-6", "property": "relaxed structure and formation energy", "method": {"name": "r²SCAN", "program": "dft", "known_error": "On alloys and other crystals with few anions or none in our tests, it missed measured formation enthalpies by 0.05 eV per atom and volumes by 1.5% on average. Its competing phases and elements may have used one too. Put on one zero, their energies agreed within 0.13 meV per atom in nine of ten, but about one magnetic run in fifty ended in another state."}, "notes": ["A learned potential took the relaxation's first steps, and DFT finished it. No distortion of lower symmetry was looked for, except any that an order of spins or orbitals brings, so the crystal may be unstable against one.", "The values with spin–orbit coupling rest on a further run, with no atom moved. All the others leave it out.", "The hull is built from a list of measured and predicted phases of these elements, in the same method. Most of those were relaxed by a learned potential and then loosely by DFT, which in a few left the potential's cell as it was.", "In our tests the cohesive energies of 22 transition metals missed by 0.4 eV per atom on average, and a compound carries its elements' errors in proportion.", "The states at the Fermi level are averaged over about 0.1 eV.", "Our list of phases has no other structure of this formula, so none was compared."], "values": {"formation_energy_eV_per_atom": -0.543, "energy_above_hull_meV_per_atom": 0, "cohesive_energy_eV_per_atom": 3.9, "band_gap_eV": 0.0, "states_at_fermi_level_per_eV_per_atom": 0.83, "unenhanced_sommerfeld_coefficient_mJ_per_K2_per_mol_of_atoms": 1.96, "density_g_per_cm3": 6.03, "volume_Å3_per_atom": 21.51, "magnetic_order": "none", "formation_energy_with_spin_orbit_eV_per_atom": -0.552, "band_gap_with_spin_orbit_eV": 0.0, "states_at_fermi_level_with_spin_orbit_per_eV_per_atom": 0.83, "dimensions_of_bonding": 3, "is_polar": false, "nearest_neighbours_Å": {"Mg–Cu": 2.68, "Mg–Au": 2.91, "Y–Rh": 2.92}, "neighbours": {"Y": "2 Rh at 2.92 Å, 2 Au at 3.09 Å, 1 Cu at 3.13 Å and 6 Mg (2 at 3.25, 2 at 3.31 and 2 at 3.40 Å)", "Mg": "2 Cu at 2.68 Å, 1 Au at 2.91 Å, 1 Rh at 2.93 Å, 2 Mg at 3.16 Å and 6 Y (2 at 3.25, 2 at 3.31 and 2 at 3.40 Å)", "Rh": "6 Y at 2.92 Å and 3 Mg at 2.93 Å", "Cu": "6 Mg at 2.68 Å and 3 Y at 3.13 Å", "Au": "3 Mg at 2.91 Å and 6 Y at 3.09 Å"}, "shortest_distances_of_other_pairs_Å": {"Y–Y": 3.74, "Rh–Rh": 3.93, "Cu–Cu": 3.93, "Au–Au": 3.93}, "lowest_mixture_of_other_formulas": [{"formula": "Y3Mg3CuAu2", "space_group": "P-62m", "share_of_atoms": 0.5, "formation_energy_eV_per_atom": -0.569, "structure_is_from": "OQMD"}, {"formula": "YMgRh", "space_group": "Pnma", "share_of_atoms": 0.333, "formation_energy_eV_per_atom": -0.664, "structure_is_by_analogy": true}, {"formula": "Y2MgCu2", "space_group": "P4/mbm", "share_of_atoms": 0.106, "formation_energy_eV_per_atom": -0.232, "structure_is_from": "the Materials Project"}, {"formula": "Y5Mg13Cu5", "space_group": "Cmcm", "share_of_atoms": 0.061, "formation_energy_eV_per_atom": -0.157, "structure_is_from": "the Materials Project"}], "energy_above_that_mixture_meV_per_atom": -3}, "structure": {"cell": {"a": 7.541, "c": 3.931}, "sites": [["Y", "3j", 0.3159, 0.0721, 0], ["Mg", "3k", 0.0901, 0.6648, 0.5], ["Rh", "1b", 0, 0, 0.5], ["Cu", "1c", "1/3", "2/3", 0], ["Au", "1f", "2/3", "1/3", 0.5]], "relaxed_in": "r²SCAN", "before_relaxation": {"source": "a calculated one from the Open Quantum Materials Database", "space_group": "P-6", "cell": {"a": 7.488, "c": 4.001}, "sites": [["Y", "3j", 0.3164, 0.071, 0], ["Mg", "3k", 0.0906, 0.6693, 0.5], ["Rh", "1b", 0, 0, 0.5], ["Cu", "1c", "1/3", "2/3", 0], ["Au", "1f", "2/3", "1/3", 0.5]]}}, "notes_on_the_results": {"notes": ["The formation energy is relative to hcp Y (ferromagnetic in r²SCAN, unlike the real metal; the moments lower it by about 40 meV per atom), hcp Mg, fcc Rh, fcc Cu and fcc Au.", "No lower state came from starting with parallel or opposed spins."]}, "run_times": {"relaxation_and_ground_state": ["The learned potential PET-MAD, first guess at the structure, which DFT may not use (9 atoms): 13 s on 4 vCPUs (AMD EPYC).", "r²SCAN single point, 10 runs (9 atoms): from 12 s (225 k-points, light settings) to 28 s (225 k-points, spin-polarised, light settings) on 4 vCPUs (AMD EPYC), summing to 3.8 min.", "r²SCAN single point, 10 runs (spin-polarised, light settings): from 16 s (9 atoms, 225 k-points) to 78 s (18 atoms, 180 k-points) on 16 vCPUs (AMD EPYC), summing to 6.7 min.", "r²SCAN relaxation, 2 runs (9 atoms): 15 s (250 k-points, 7 steps) and 22 s (588 k-points, 6 steps) on 16 vCPUs (AMD EPYC).", "r²SCAN single point with band energies (9 atoms, 270 k-points, bands at 152 k-points): 15 s on 16 vCPUs (AMD EPYC).", "r²SCAN single point with density of states (9 atoms, 128 k-points, 1,024-point k-mesh for the density of states): 27 s on 4 vCPUs (AMD EPYC).", "r²SCAN+SOC single point with density of states (9 atoms, 128 k-points, 1,024-point k-mesh for the density of states): 44 s on 16 vCPUs (AMD EPYC).", "Together these used 2.5 vCPU-hours."]}}